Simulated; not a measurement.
{"formula": "CaS", "space_group": "Fm-3m", "property": "the optical frequencies, with the atoms that move in each", "method": {"name": "lattice dynamics at Γ, starting from the crystal as relaxed in BEEF-vdW", "program": "VASP 6.6.1", "run_in": "BEEF-vdW", "as_run": ["VASP calculated the vibrations at Γ from displacements in BEEF-vdW, for the relaxed crystal."], "in_general": "The harmonic frequencies at the zone centre of the primitive cell are calculated in the ground state's own method and magnetic order, for a metal or an insulator. They leave out the longitudinal shift, anharmonicity and the rest of the zone, so they can't show that a crystal is stable. Against 15 or more crystals' measurements, r²SCAN's and HSE06's highest frequency was typically 2 or 3% off, more if soft. Our DFT code gives the force constants, or VASP the forces on displaced atoms, from which our own scripts take them. The scripts impose the crystal's symmetry and the acoustic sum rule, and find the modes."}, "notes": ["VASP calculated the vibrations at Γ from displacements in BEEF-vdW, for the relaxed crystal."], "structure": {"cell": {"a": 5.741}, "sites": [["Ca", "4a", 0, 0, 0], ["S", "4b", 0.5, 0.5, 0.5]], "relaxed_in": "BEEF-vdW", "starting_structure": "a measured one from the Crystallography Open Database"}, "values": {"lowest_optical_vibration_at_Γ_in_cm⁻¹": 206, "highest_vibration_at_Γ_without_the_longitudinal_shift_in_cm⁻¹": 206}, "notes_on_the_results": {"notes": ["Optical vibrations at Γ in cm⁻¹: 206 (×3). Its kinetic energy is 56% S and 44% Ca. In a polar crystal these are the transverse frequencies.", "Each element's frequency in cm⁻¹, if one of its atoms moved in every primitive cell, all in step, with the other atoms held, as a root mean square over sites and directions: Ca 138 and S 154. The root mean square of all the frequencies at Γ, with the three acoustic ones as zero, is 146 cm⁻¹."]}, "run_times": {"this_calculation": ["VASP, BEEF-vdW forces in one displaced cell for Γ phonons, 2 runs (2 atoms, 6×6×6 k-mesh): 18 to 23 s each on 16 vCPUs (Intel Xeon)."]}}